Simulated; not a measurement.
{"material": "amorphous Hf₉₁Zr₉ oxynitride with 35% N", "family": "amorphous high-κ oxides", "design": {"base": "Hf", "second": "Zr", "second_percent": 9, "third": null, "third_percent": 0, "fourth": null, "fourth_percent": 0, "nitrogen": 35}, "nominal_atomic_percent": {"Hf": 33.68, "N": 22.05, "O": 40.94, "Zr": 3.33}, "method": "The learned potential PET-MAD-S 1.6 cooled 6 melts of about 100 atoms (starting temperature 4300 to 4500 K) at 95 to 99 K/ps, with its pressure corrected to DFT's, to 45% of their starting temperature, and then to 300 K in a few ps. r²SCAN+rVV10 then relaxed each glass's atoms and volume at 0 K. Springs kept the hot anions from pairing. So fast a quench leaves more disorder than a real glass has, and the composition may really crystallise or unmix. VASP then calculated the cells in r²SCAN+rVV10 at one k-point, without spin. A cell counts as relaxed if no force is over 0.15 eV/Å. A learned potential proposes how the ions follow a strain or a field, and directions in which it slides are pinned. That can leave one cell's modulus a fifth too high. The moduli are Voigt's averages, an upper bound. Neighbours are counted within 1.32 times the cation's usual distance to its three nearest anions, and their means are over the cations. The mean bond length averages each kind of bond's median. The formation energy is from the elements' crystals and molecules, whose runs had their own cutoff and k-meshes, with no correction. The electrons' responses are plain r²SCAN's. The spectrum is of independent electrons on a finer mesh, with the empty bands raised by HSE06's shift. Tauc's line is fitted where α is 30,000 to 200,000 per cm, and no gap is given where it ends well below the cells' lowest transitions. The index is at 633 nm, from ε∞ in a finite field, with that spectrum's dispersion.", "check_against_measurements": {"summary": "Against measurements on dense films and bulk glasses of oxides and oxynitrides, this method's mean error, and its root-mean-square error in a change, were: density 1% low and 5% (45 cases); Young's modulus 18% low and 21% (29 cases); index 1% high and 3% (34 cases); dielectric constant κ 3% low and 37% (76 cases); Tauc gap 13% low and 23% (31 cases, and 1 with no value). Over amorphous materials of all sorts, they were 1% high and 2% for 50 bond lengths, and 1% high and 13% for 53 coordination numbers. No formation energy or thermal conductivity was compared.", "properties": {"density": {"bar": "met", "least_change_taken_as_resolved": "12%"}, "Young's modulus": {"bar": "missed, with an error in a change of 21% (23% among films), against a bar of 11% and 64% for predicting no change", "least_change_taken_as_resolved": "26%"}, "refractive index": {"bar": "missed, with an error in a change of 4.1% among films, against a bar of 3.5% and 19% for predicting no change", "least_change_taken_as_resolved": "7%"}, "dielectric constant κ": {"bar": "missed, with an error in a change of 37% (45% among films), against a bar of 15% and 90% for predicting no change", "least_change_taken_as_resolved": "57%"}, "Tauc gap": {"bar": "missed, with an error in a change of 23%, against a bar of 9% and 39% for predicting no change", "least_change_taken_as_resolved": "26%"}, "mean bond length": {"bar": "missed, with an error in a change of 2.7% among films, against a bar of 2% and 22% for predicting no change", "least_change_taken_as_resolved": "4%"}, "mean coordination number": {"bar": "missed, with an error in a change of 13% (15% among films), against a bar of 10% and 69% for predicting no change", "least_change_taken_as_resolved": "17%"}}}, "density_g_per_cm3": {"mean": 9.595, "standard_error": 0.082, "cells": 6}, "youngs_modulus_gpa": {"mean": 166.239, "standard_error": 5.72, "cells": 6}, "refractive_index": {"mean": 2.393, "standard_error": 0.012, "cells": 4}, "static_dielectric_constant": {"mean": 23.436, "standard_error": 1.032, "cells": 4}, "tauc_gap_ev": {"mean": 3.476, "standard_error": 0.017, "cells": 4}, "mean_coordination": {"mean": 6.095, "standard_error": 0.036, "cells": 6}, "mean_bond_length_angstrom": {"mean": 2.132, "standard_error": 0.002, "cells": 6}, "formation_energy_ev_per_atom": {"mean": -2.981, "standard_error": 0.005, "cells": 6}, "reuss_lower_bound_on_youngs_modulus_gpa": 155.541, "neighbours": {"Hf": {"N": {"number": 2.351, "median_distance_angstrom": 2.137}, "O": {"number": 3.738, "median_distance_angstrom": 2.125}}, "N": {"Hf": {"number": 3.598, "median_distance_angstrom": 2.137}, "Zr": {"number": 0.356, "median_distance_angstrom": 2.148}}, "O": {"Hf": {"number": 3.069, "median_distance_angstrom": 2.125}, "Zr": {"number": 0.309, "median_distance_angstrom": 2.166}}, "Zr": {"N": {"number": 2.35, "median_distance_angstrom": 2.148}, "O": {"number": 3.8, "median_distance_angstrom": 2.166}}}, "spectrum": {"note": "Near and below the gap it includes the defect states that so fast a quench leaves.", "photon_energy_ev": [2.5, 3.0, 3.5, 4.0, 4.5, 5.0, 5.5, 6.0, 6.5], "epsilon_2": [0.0, 0.0, 0.047, 0.539, 1.849, 3.005, 3.984, 4.951, 5.554]}, "notes_on_the_results": {"remarks": ["HSE06's highest filled and lowest empty levels at Γ, which may be a defect's, lie 3.30, 3.49, 3.39, 3.30 eV apart in the cells. It puts the six levels on each side of the gap 0.82 eV further apart, on average, than r²SCAN does.", "Tauc's line is fitted to the cells' mean r²SCAN spectrum of independent electrons, raised by that much, where α is 30,000 to 200,000 cm⁻¹. α first reaches 10,000 cm⁻¹ at 3.70 eV and 100,000 cm⁻¹ at 4.35 eV.", "The cells' own indices are 2.363, 2.386, 2.413, 2.408, and those cells' mean density is 9.616 g/cm³."]}, "run_times": ["melt and quench on the learned potential PET-MAD-S 1.6 (with VASP's single points, to correct its pressure), 6 runs (100 atoms): 6,469 to 6,926 s each on 4 vCPUs (AMD EPYC).", "r²SCAN+rVV10 relaxation in VASP, 6 runs (100 atoms): 392 to 860 s each on 16 vCPUs (AMD EPYC, Intel Xeon).", "r²SCAN response to a field in VASP, 4 runs (100 atoms): 1,163 to 2,040 s each on 16 vCPUs (AMD EPYC, Intel Xeon).", "r²SCAN+rVV10 force constants in VASP, 4 runs (100 atoms): 647 to 1,039 s each on 16 vCPUs (AMD EPYC).", "r²SCAN+rVV10 elastic constants in VASP, 6 runs (100 atoms): 1,104 to 1,436 s each on 16 vCPUs (AMD EPYC, Intel Xeon).", "HSE06 levels in VASP, 4 runs (100 atoms): 234 to 440 s each on 16 vCPUs (AMD EPYC, Intel Xeon).", "r²SCAN optical spectrum in VASP, 4 runs (100 atoms): 688 to 1,286 s each on 16 vCPUs (AMD EPYC, Intel Xeon)."]}